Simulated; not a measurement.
{"property": "hyperfine couplings of a paramagnetic defect, as ESR and ENDOR would see them", "host": "α-quartz SiO₂", "formula": "SiO2", "defect": "As on a site of Si next to Zr on a site of Si", "symbol": "As_Si–Zr_Si", "charge": 0, "spin_S": "1/2", "method": "Every coupling is calculated by DFT, and not measured, in the plane-wave PAW program VASP 6.6.1 (a patched build), with the tensors as in Szász, Hornos, Marsman and Gali (Phys. Rev. B 88, 075202). Each is under its method's name: the screened hybrid HSE06; DD-PBE0, an unscreened hybrid with a share of 1/ε∞ = 0.417 of exact exchange (with ε∞ from r²SCAN in our DFT code); the meta-GGA r²SCAN; or the GGA PBEsol. With less exact exchange a trapped carrier tends to spread further. The cell has 144 sites, on r²SCAN's lattice from our DFT code, with the Γ point alone, a cutoff of 400 eV and the PAW files As_GW, O, Si_GW and Zr_sv_GW. The starting structure and the spin came from an earlier search over sites, shapes and spins, in r²SCAN and HSE06 in our DFT code. HSE06 relaxed it at that spin, aiming at forces under 0.05 eV/Å. Each method was then made self-consistent at that one structure and spin, from HSE06's orbitals. The contact term includes VASP's perturbative term for the core's polarisation at O, which VASP finds with a GGA's potential in every method. It leaves out the frozen core's polarisation at As, Si and Zr. The calculation is scalar-relativistic, with no spin–orbit coupling, and so has no g shift and no orbital term. It has no vibrations either. Nuclear spins, moments and abundances are from EasySpin's table, after Stone (IAEA INDC(NDS)-0658 and 0650).", "lab_check": "For nuclei other than transition-metal guests' own, the method passed its check against 73 measured couplings of 45 centres: HSE06's median error in a coupling's size was 7%, with 65 within 30%. DD-PBE0's was 7%, r²SCAN's 10% and PBEsol's 19%. HSE06's median error in 16 measured quadrupole couplings' sizes was 8%, and 58 of 71 centres had the point group of their source's model. Signs weren't checked, and many of the measured values were read from abstracts or from others' tables. Another 8 measured centres have no finished calculation.", "known_error": "In tests in HSE06 on a few centres, the largest coupling of the atom with the most spin changed by up to 7% in a cell twice as large (5 centres, in SiC, AlN, Si₃N₄ and HfO₂), by up to 3% with a higher cutoff and finer grids (9 centres), and by under 1% when relaxed further (10). In the first two of those tests, weaker couplings changed by up to 11% and 6%. All of those were at the Γ point. For five more centres in smaller cells of InGaZnO₄, In₂O₃ and ZnO, three of them at a mean-value point, the higher cutoff and finer grids changed none by over 4%. In narrower gaps the spin reaches further, and the errors are larger: for Se⁺ in Si, in PBEsol, 512 sites on a mesh changed the nearest Si's coupling by about 20%, and a weaker one by over a factor of two. Each PAW file was tested on a few small radicals or free ions, against all-electron X2C in PySCF in the same functional, with the coupling's operator by our own code. Each isotope below has VASP's error in a for the worst test with s-like spin, and for the worst with pure p or d spin, whose a comes from polarisation alone, where there was such a test. Those errors are percentages of the all-electron HSE06 value, and a positive one lies on the side away from zero. With p or d spin, much of r²SCAN's and PBEsol's difference from HSE06 in a is this error in the core's treatment, so b and the atoms' spins compare the functionals more fairly. The field gradients weren't tested in that way. Quadrupole couplings of B, Zn, Ga, Ge and In may be somewhat off. Searching 61 defects again, with three times the random moves, found a lower state at 7 of their 183 stable charges (4%).", "definitions": "Couplings are for H = S·A·I, with the state's whole spin S, and include the sign of the isotope's magnetic moment. The isotropic part a is the contact term. The axial part b is half of the dipolar principal value of largest size, so an axial tensor has a + 2b along its axis and a − b across it. At g = 2, 28.0 MHz splits a line by 1 mT. Vzz is the electric field gradient's principal value of largest size, and η is |Vxx − Vyy|/|Vzz|. In the methods other than HSE06, b and Vzz are from the principal values whose axes lie nearest to HSE06's. An atom's spin is the net spin, in electrons, of all the space that is nearer to it than to any other atom, so a vacancy's is shared among its neighbours. The parts by angular momentum are those within its PAW sphere, which misses much of a diffuse orbital and can take in some of a neighbour's. Places are in Å from the defect's middle. They and the axes are in the Cartesian frame of the primitive cell below. A small v is a vacancy.", "notes": ["In the search this charge was never the lowest, at any Fermi level in the gap, so it would be seen only out of equilibrium, as after light or irradiation.", "A small a of Zr is rough, and wasn't used in finding the point group. The couplings were calculated with VASP's fine grid doubled. "], "structure_in_HSE06": {"in_words": "One As lies 0.54 Å from a 4-fold site of Si, with 4 O at 1.72 to 1.86 Å. One Zr lies 0.31 Å from a 4-fold site of Si, with 5 O at 1.92 to 2.84 Å. Those two atoms are 3.25 Å apart.", "atoms_as_element_x_y_z_spin": ["As -0.41 1.30 0.88 0.44", "Zr 0.41 -1.30 -0.88 0.00", "O -0.72 0.27 -0.46 0.03", "O -1.32 0.46 2.12 0.05", "O -1.58 2.55 0.37 0.18", "O 1.23 0.47 1.19 0.23", "O 1.53 -2.18 0.40 0.00", "O 1.59 -0.80 -2.32 0.00", "O -0.63 -2.69 -1.74 0.00"]}, "spin_on_all_atoms_by_element": {"HSE06": {"As": 0.43, "O": 0.55, "Si": 0.02, "Zr": 0.0}, "DD-PBE0": {"As": 0.45, "O": 0.53, "Si": 0.02, "Zr": 0.0}, "r²SCAN": {"As": 0.42, "O": 0.56, "Si": 0.02, "Zr": 0.0}, "PBEsol": {"As": 0.4, "O": 0.57, "Si": 0.02, "Zr": 0.0}}, "isotopes": {"⁷⁵As": {"I": "3/2", "γ/2π_MHz/T": 7.315, "Q_barn": 0.314, "natural_abundance_percent": 100.0, "tests_on_radicals": {"with s-like spin": {"all_electron_a_in_HSE06_MHz": 1127, "VASP's_error_percent": {"HSE06": 2, "r²SCAN": -3, "PBEsol": 3}}, "with pure p spin": {"all_electron_a_in_HSE06_MHz": -25.0, "VASP's_error_percent": {"HSE06": 43, "r²SCAN": 218, "PBEsol": -30}}, "VASP's_error_in_b_in_HSE06_percent": 1}}, "⁹¹Zr": {"I": "5/2", "γ/2π_MHz/T": -3.975, "Q_barn": -0.176, "natural_abundance_percent": 11.22, "tests_on_radicals": {"with pure d spin": {"all_electron_a_in_HSE06_MHz": 241, "VASP's_error_percent": {"HSE06": 16, "r²SCAN": 58}}, "with s-like spin": {"all_electron_a_in_HSE06_MHz": -255, "VASP's_error_percent": {"HSE06": -12, "r²SCAN": -9, "PBEsol": -10}}, "VASP's_error_in_b_in_HSE06_percent": 0}}, "¹⁷O": {"I": "5/2", "γ/2π_MHz/T": -5.774, "Q_barn": -0.0256, "natural_abundance_percent": 0.038, "tests_on_radicals": {"with s-like spin": {"all_electron_a_in_HSE06_MHz": -275, "VASP's_error_percent": {"HSE06": 3, "r²SCAN": 15, "PBEsol": 6}}, "with pure p spin": {"all_electron_a_in_HSE06_MHz": -58.8, "VASP's_error_percent": {"HSE06": 5, "r²SCAN": 69, "PBEsol": 19}}, "VASP's_error_in_b_in_HSE06_percent": 2}}, "²⁹Si": {"I": "1/2", "γ/2π_MHz/T": -8.465, "natural_abundance_percent": 4.6832, "tests_on_radicals": {"with s-like spin": {"all_electron_a_in_HSE06_MHz": -416, "VASP's_error_percent": {"HSE06": 1, "r²SCAN": -5, "PBEsol": 2}}, "with pure p spin": {"all_electron_a_in_HSE06_MHz": -145, "VASP's_error_percent": {"HSE06": 3, "r²SCAN": -15, "PBEsol": 8}}, "VASP's_error_in_b_in_HSE06_percent": -1}}}, "about_the_shells": "No symmetry was imposed on the runs. The approximate point group has those of the crystal's operations that keep the nearby atoms within 0.07 Å (0.2 Å in a flexible network, if its bonds match), and the main spins and their couplings within 15%, in HSE06 or on a mesh if one was run. Spins and tensors are averaged over it, since the supercell and its k-point often have less symmetry than the defect. Where they split like nuclei by more than that, the group found is too low. A shell is the nuclei of one element that lie about as far from the defect's middle and whose principal values match within about 5% of the largest, by symmetry or by chance. Its values are their mean, and its place, neighbours and axis are those of one of them. Only the defect's own atoms, those with the most spin and the most strongly coupled are given, and none that lies nearly as close to the defect's image in the next cell. The values are for one frozen structure, whose spin can be gathered on fewer atoms than ESR finds. A real centre that hops or tunnels between like distortions shows their average, and one on another of the host's sites may differ.", "approximate_point_group": "C1", "shells": [{"nucleus": "⁷⁵As", "count": 1, "role": "the defect's own and the one with the most spin in HSE06", "place_Å": "-0.41 1.30 0.88", "neighbours": "4 O at 1.72 to 1.86 Å", "spin_on_each_atom": {"HSE06": 0.435, "DD-PBE0": 0.449, "r²SCAN": 0.425, "PBEsol": 0.403}, "spin_in_its_sphere_in_HSE06": {"s": 0.165, "p": 0.116, "d": 0.017}, "isotropic_a_MHz": {"HSE06": 4015, "DD-PBE0": 4154, "r²SCAN": 3881, "PBEsol": 3760}, "axial_b_MHz": {"HSE06": 106, "DD-PBE0": 117, "r²SCAN": 101, "PBEsol": 85.7}, "principal_values_in_HSE06_MHz": [4226, 3928, 3890], "axis_of_b_in_HSE06": "0.58 0.77 0.27", "quadrupole_coupling_eQVzz/h_MHz": {"HSE06": -108, "DD-PBE0": -117, "r²SCAN": -106, "PBEsol": -94.0}, "η_in_HSE06": 0.25}, {"nucleus": "⁹¹Zr", "count": 1, "role": "the defect's own", "place_Å": "0.41 -1.30 -0.88", "from_the_nearest_atom_with_the_most_spin_Å": 3.25, "neighbours": "5 O at 1.92 to 2.84 Å", "spin_on_each_atom": {"HSE06": 0.0, "DD-PBE0": 0.0, "r²SCAN": 0.0, "PBEsol": 0.001}, "isotropic_a_MHz": {"HSE06": -1.05, "DD-PBE0": -0.37, "r²SCAN": -1.32, "PBEsol": -2.04}, "axial_b_MHz": {"HSE06": -0.21, "DD-PBE0": -0.19, "r²SCAN": -0.22, "PBEsol": -0.28}, "principal_values_in_HSE06_MHz": [-1.47, -0.9, -0.79], "axis_of_b_in_HSE06": "0.87 -0.41 -0.26", "quadrupole_coupling_eQVzz/h_MHz": {"HSE06": 43.6, "DD-PBE0": 44.3, "r²SCAN": 43.4, "PBEsol": 42.4}, "η_in_HSE06": 0.35}, {"nucleus": "¹⁷O", "count": 1, "place_Å": "1.23 0.47 1.19", "from_the_nearest_atom_with_the_most_spin_Å": 1.86, "neighbours": "1 Si at 1.63 Å, 1 As at 1.86 Å and 1 Zr at 2.84 Å", "spin_on_each_atom": {"HSE06": 0.225, "DD-PBE0": 0.227, "r²SCAN": 0.228, "PBEsol": 0.223}, "spin_in_its_sphere_in_HSE06": {"s": 0.015, "p": 0.189}, "isotropic_a_MHz": {"HSE06": -124, "DD-PBE0": -137, "r²SCAN": -134, "PBEsol": -108}, "core's_part_of_a_in_HSE06_MHz": 30.9, "axial_b_MHz": {"HSE06": -38.7, "DD-PBE0": -39.3, "r²SCAN": -39.3, "PBEsol": -36.6}, "principal_values_in_HSE06_MHz": [-202, -85.9, -85.6], "axis_of_b_in_HSE06": "-0.61 0.79 0.03", "quadrupole_coupling_eQVzz/h_MHz": {"HSE06": -5.78, "DD-PBE0": -5.95, "r²SCAN": -5.58, "PBEsol": -5.34}, "η_in_HSE06": 0.75}, {"nucleus": "¹⁷O", "count": 1, "place_Å": "-1.58 2.55 0.37", "from_the_nearest_atom_with_the_most_spin_Å": 1.79, "neighbours": "1 Si at 1.63 Å and 1 As at 1.79 Å", "spin_on_each_atom": {"HSE06": 0.184, "DD-PBE0": 0.184, "r²SCAN": 0.186, "PBEsol": 0.183}, "spin_in_its_sphere_in_HSE06": {"s": 0.016, "p": 0.153}, "isotropic_a_MHz": {"HSE06": -134, "DD-PBE0": -144, "r²SCAN": -142, "PBEsol": -121}, "core's_part_of_a_in_HSE06_MHz": 24.2, "axial_b_MHz": {"HSE06": -31.4, "DD-PBE0": -31.8, "r²SCAN": -32.0, "PBEsol": -30.1}, "principal_values_in_HSE06_MHz": [-197, -103, -103], "axis_of_b_in_HSE06": "0.92 -0.34 0.19", "quadrupole_coupling_eQVzz/h_MHz": {"HSE06": -6.52, "DD-PBE0": -6.7, "r²SCAN": -6.29, "PBEsol": -6.06}, "η_in_HSE06": 0.45}, {"nucleus": "¹⁷O", "count": 1, "place_Å": "-1.32 0.46 2.12", "from_the_nearest_atom_with_the_most_spin_Å": 1.75, "neighbours": "1 Si at 1.63 Å and 1 As at 1.75 Å", "spin_on_each_atom": {"HSE06": 0.054, "DD-PBE0": 0.051, "r²SCAN": 0.054, "PBEsol": 0.059}, "spin_in_its_sphere_in_HSE06": {"s": 0.005, "p": 0.043}, "isotropic_a_MHz": {"HSE06": -38.4, "DD-PBE0": -38.0, "r²SCAN": -42.3, "PBEsol": -40.4}, "core's_part_of_a_in_HSE06_MHz": 6.86, "axial_b_MHz": {"HSE06": -9.71, "DD-PBE0": -9.52, "r²SCAN": -9.9, "PBEsol": -9.95}, "principal_values_in_HSE06_MHz": [-57.9, -28.8, -28.6], "axis_of_b_in_HSE06": "0.50 0.82 -0.28", "quadrupole_coupling_eQVzz/h_MHz": {"HSE06": -7.39, "DD-PBE0": -7.58, "r²SCAN": -7.18, "PBEsol": -6.96}, "η_in_HSE06": 0.36}, {"nucleus": "²⁹Si", "count": 1, "place_Å": "-2.13 2.96 -1.10", "from_the_nearest_atom_with_the_most_spin_Å": 3.11, "neighbours": "4 O at 1.61 to 1.63 Å", "spin_on_each_atom": {"HSE06": 0.009, "DD-PBE0": 0.008, "r²SCAN": 0.009, "PBEsol": 0.01}, "spin_in_its_sphere_in_HSE06": {"s": 0.002, "p": 0.005, "d": 0.004}, "isotropic_a_MHz": {"HSE06": -16.5, "DD-PBE0": -15.1, "r²SCAN": -16.8, "PBEsol": -18.5}, "axial_b_MHz": {"HSE06": -2.78, "DD-PBE0": -2.77, "r²SCAN": -2.77, "PBEsol": -2.71}, "principal_values_in_HSE06_MHz": [-22.0, -13.8, -13.6], "axis_of_b_in_HSE06": "0.01 -0.29 0.96"}, {"nucleus": "¹⁷O", "count": 1, "place_Å": "-0.72 0.27 -0.46", "from_the_nearest_atom_with_the_most_spin_Å": 1.72, "neighbours": "1 As at 1.72 Å and 1 Zr at 1.98 Å", "spin_on_each_atom": {"HSE06": 0.026, "DD-PBE0": 0.023, "r²SCAN": 0.025, "PBEsol": 0.033}, "spin_in_its_sphere_in_HSE06": {"s": 0.001, "p": 0.021}, "isotropic_a_MHz": {"HSE06": -5.96, "DD-PBE0": -5.1, "r²SCAN": -7.89, "PBEsol": -8.07}, "core's_part_of_a_in_HSE06_MHz": 3.5, "axial_b_MHz": {"HSE06": -5.4, "DD-PBE0": -5.07, "r²SCAN": -5.38, "PBEsol": -5.89}, "principal_values_in_HSE06_MHz": [-16.8, -0.72, -0.42], "axis_of_b_in_HSE06": "0.58 0.68 0.44", "quadrupole_coupling_eQVzz/h_MHz": {"HSE06": -6.42, "DD-PBE0": -6.65, "r²SCAN": -6.2, "PBEsol": -5.92}, "η_in_HSE06": 0.15}, {"nucleus": "¹⁷O", "count": 1, "place_Å": "-3.03 4.23 -0.65", "from_the_nearest_atom_with_the_most_spin_Å": 4.22, "neighbours": "2 Si at 1.62 to 1.63 Å", "spin_on_each_atom": {"HSE06": 0.014, "DD-PBE0": 0.012, "r²SCAN": 0.016, "PBEsol": 0.019}, "spin_in_its_sphere_in_HSE06": {"s": 0.001, "p": 0.012}, "isotropic_a_MHz": {"HSE06": -3.78, "DD-PBE0": -3.98, "r²SCAN": -4.74, "PBEsol": -3.56}, "core's_part_of_a_in_HSE06_MHz": 2.08, "axial_b_MHz": {"HSE06": -2.7, "DD-PBE0": -2.39, "r²SCAN": -3.08, "PBEsol": -3.36}, "principal_values_in_HSE06_MHz": [-9.17, -1.1, -1.06], "axis_of_b_in_HSE06": "-0.38 0.77 -0.50", "quadrupole_coupling_eQVzz/h_MHz": {"HSE06": -5.13, "DD-PBE0": -5.23, "r²SCAN": -4.9, "PBEsol": -4.82}, "η_in_HSE06": 0.3}], "agreement_between_methods": {"about": "Each is against HSE06. The overlap is 1 − Σ|s − s′|/Σ(|s| + |s′|) over all atoms, and is 1 where their spins are the same. The counts and the mean are over the shells above that have a principal value of 5 MHz or more in HSE06, and the mean is of the changes' sizes, in the principal value whose axis lies nearest to that of HSE06's largest.", "DD-PBE0": {"overlap_of_the_atoms'_spins": 0.98, "shells_with_the_same_sign_of_a": "7 of 7", "same_strongest_shell": true, "mean_change_in_the_largest_principal_value_percent": 5}, "r²SCAN": {"overlap_of_the_atoms'_spins": 0.99, "shells_with_the_same_sign_of_a": "7 of 7", "same_strongest_shell": true, "mean_change_in_the_largest_principal_value_percent": 7}, "PBEsol": {"overlap_of_the_atoms'_spins": 0.96, "shells_with_the_same_sign_of_a": "7 of 7", "same_strongest_shell": true, "mean_change_in_the_largest_principal_value_percent": 10}}, "host_crystal": {"space_group": "P3_221", "primitive_cell_Å": ["4.9192 0.0000 0.0000", "-2.4596 4.2602 0.0000", "0.0000 0.0000 5.4160"], "supercell_matrix": [[-2, 1, 0], [-2, -3, 0], [2, 1, 2]], "nearest_image_Å": 13}, "run_times": ["a rough start in PBEsol or PBEsol+U, an HSE06 relaxation, and the couplings in HSE06 and then in the three other methods, in VASP (144 atoms): 8,448 s on 16 vCPUs (AMD EPYC)."]}